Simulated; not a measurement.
{"formula": "AgCu2PS4", "space_group": "Pmn2_1", "property": "point defect", "of": {"defect": "Cl on S's site", "site": ["S", "4b", 0.2204, 0.6624, 0.6334]}, "method": {"name": "HSE06 supercell at one k-point, with the atoms held where r²SCAN left them after a search in PBEsol, and corrected for its size", "program": "VASP 6.6.1, with our DFT code for the band gap and the permittivities, and pydefect 0.10.1 for the correction", "known_error": "Twenty donors' levels were 0.13 eV from measured ones on average, but the eight deeper than 0.1 eV were 0.3 off and the worst 1.2."}, "notes": ["Charges from +1 to −1 were calculated, in a supercell of 64 atoms whose images lie 11.6 Å apart. There, at one mean-value k-point, away from Γ, VASP relaxed twelve defect structures with PBEsol, and then, with r²SCAN, the best at each charge that the defect held. A relaxation stops, often at its first step in the second functional, once it is predicted to gain under 4 meV more in the first or 8 meV in the second, and that gain is counted. One that runs out of steps may have up to 50 meV left. The size correction (after Kumagai and Oba) uses a static permittivity of 9.3 to 9.8 by axis. Of three sites it is on the one that is lowest at a charge of +1, by 0.05 and 0.23 eV in PBEsol. Its other charges were started only there, and on another site its levels may differ.", "Only the nearest neighbours are listed, so longer bonds may be left out.", "The remaining notes are on the crystal's structure and ground state.", "r²SCAN puts Cu's and Ag's filled d levels too high, so such a compound's gap is typically 0.6 to 1.1 eV too narrow, and can close."], "caution": "Some of these results are doubtful; see the notes after them.", "values": {"host_band_gap_eV": 2.42, "stable_charges": [1, -1], "further_charges_may_be_stable": true, "transition_levels": [{"charges": "+1/-1", "above_valence_band_eV": 1.08, "below_conduction_band_eV": 1.34}]}, "structure": {"cell": {"a": 7.634, "b": 6.267, "c": 6.176}, "sites": [["Ag", "2a", 0, 0.1481, 0], ["Cu", "4b", 0.2486, 0.3189, 0.501], ["P", "2a", 0, 0.813, 0.5087], ["S", "2a", 0, 0.1344, 0.5936], ["S", "2a", 0, 0.7789, 0.1741], ["S", "4b", 0.2204, 0.6624, 0.6334]], "relaxed_in": "r²SCAN", "starting_structure": "a calculated one from the Materials Project"}, "ground_state": {"method": "r²SCAN", "program": "our DFT code", "energy_above_hull_meV_per_atom": 0, "magnetic_order": "none"}, "notes_on_the_results": {"notes": ["VASP then ran HSE06 on four of the defect's structures and on the perfect cell, with the atoms held. Those are the states that were stable in r²SCAN or might become so, and the hybrid hasn't tested any other charge. The valence-band top is the perfect cell's highest level, moved by r²SCAN's step from its k-point to the true top, and the gap of 2.4 eV is HSE06's by our DFT code.", "As the Fermi level rises through the gap, the defect's charge goes from +1 to −1. (+1/−1) lies 1.08 eV above the valence-band top and 1.34 eV below the conduction-band bottom. It takes more than one electron at once, but there the charge 0 lies 0.06 eV higher, so near that a negative U isn't shown.", "Counting from the valence-band top, the study from r²SCAN's energies, in the same gap, has (+1/0) at 0.96 eV; (0/−1) at 1.11 eV.", "At a charge of +1, it has 1 P at 2.10 Å and 1 Cu at 2.77 Å, where S had 1 P at 2.08 Å, 2 Cu at 2.29 to 2.31 Å and 1 Ag at 2.58 Å. At a charge of −1, it has 2 Cu at 2.32 to 2.37 Å and 1 Ag at 2.62 Å, where S had 1 P at 2.08 Å, 2 Cu at 2.29 to 2.31 Å and 1 Ag at 2.58 Å, and one P atom has moved 1.4 Å away from the defect's site.", "HSE06 often makes so wide a gap too narrow, by a few tenths of an eV or, in the widest, by over 2 eV, so levels may lie further from one edge or both than is given, and one just inside the true gap may be missed."]}, "run_times": {"this_property": ["Our DFT code, r²SCAN single point (16 atoms, 36 k-points): 14 s on 4 vCPUs (AMD EPYC).", "Our DFT code, HSE06 single point with band energies (16 atoms, 36 k-points, bands at 4 k-points): 96 s on 16 vCPUs (AMD EPYC).", "Our DFT code, r²SCAN single point with band energies (16 atoms, 64 k-points, bands at 4 k-points): 18 s on 4 vCPUs (AMD EPYC).", "Our DFT code, r²SCAN DFPT Γ-point phonons, permittivity and Born charges with their ground state (16 atoms, 54 k-points, 54-point k-mesh for the density and further k-points of its own for the field's response): 81 s on 16 vCPUs (AMD EPYC).", "pydefect, finite-size charge corrections, 16 runs: 2 to 3 s each on 4 vCPUs, summing to 34 s.", "Its runs, timed or not, include those on the perfect crystal, and the semilocal search for the defect's structures."]}}